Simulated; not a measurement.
{"formula": "V2MnCo3Ga2", "space_group": "Pn-3m", "property": "relaxed structure and formation energy", "method": {"name": "r²SCAN", "program": "dft", "known_error": "On magnetic metals in our tests, it missed measured formation enthalpies by 0.08 eV per atom and volumes by 2% on average. Its competing phases and elements may have used any of our builds. Put on one zero, their energies agreed within 0.13 meV per atom in nine of ten, but about one magnetic run in fifty ended in another state."}, "notes": ["A learned potential took the relaxation's first steps, and DFT finished it. No distortion of lower symmetry was looked for, except any that an order of spins or orbitals brings, so the crystal may be unstable against one.", "The hull is built from a list of measured and predicted phases of these elements, in the same method. Most of those were relaxed by a learned potential and then loosely by DFT, which in a few left the potential's cell as it was.", "In our tests the cohesive energies of 22 transition metals missed by 0.4 eV per atom on average, and a compound carries its elements' errors in proportion.", "The states at the Fermi level are averaged over about 0.1 eV.", "Our list of phases has no other structure of this formula, so none was compared.", "The relaxed crystal is itself among the listed phases, one from the Materials Project.", "r²SCAN puts the magnetic metals Cr, Fe and Co too low in energy beside many of their compounds, so one that has been made can seem unstable, most of all where that element is among its competing phases. In our tests, the formation energies of CoSb, Co₂P, Zr₂Co, HfCo₂, FeGe, FeSi and Cr₃Si lay about 0.1 to 0.2 eV per atom above measured ones, but those of Pt's alloys with Cr or Fe (CrPt₃, FePt, FePt₃ and Fe₃Pt) lay about as far below.", "r²SCAN can give a metal moments that are too large, or that the real one lacks, and can choose the wrong order."], "values": {"formation_energy_eV_per_atom": -0.277, "energy_above_hull_meV_per_atom": 39, "cohesive_energy_eV_per_atom": 4.33, "band_gap_eV": 0.0, "states_at_fermi_level_per_eV_per_atom": 0.27, "unenhanced_sommerfeld_coefficient_mJ_per_K2_per_mol_of_atoms": 0.64, "density_g_per_cm3": 8.27, "volume_Å3_per_atom": 11.87, "magnetic_order": "ferrimagnetic", "kind_of_order_is_decided_in_this_method": true, "net_moment_μB_per_formula_unit": 2.0, "dimensions_of_bonding": 3, "is_polar": false, "nearest_neighbours_Å": {"Mn–Ga": 2.49, "V–Co": 2.49, "V–Mn": 2.49}, "neighbours": {"V": "2 Mn at 2.49 Å, 6 Co at 2.49 Å and 6 Ga at 2.87 Å", "Mn": "4 Ga at 2.49 Å, 4 V at 2.49 Å and 6 Co at 2.87 Å", "Co": "4 V at 2.49 Å, 4 Ga at 2.49 Å, 2 Mn at 2.87 Å and 4 Co at 2.87 Å", "Ga": "2 Mn at 2.49 Å, 6 Co at 2.49 Å and 6 V at 2.87 Å"}, "lowest_mixture_of_other_formulas": [{"formula": "Co2VGa", "space_group": "Fm-3m", "share_of_atoms": 0.75, "formation_energy_eV_per_atom": -0.318, "structure_is_from": "the Materials Project"}, {"formula": "Mn2VGa", "space_group": "Fm-3m", "share_of_atoms": 0.25, "formation_energy_eV_per_atom": -0.311, "structure_is_from": "the Materials Project"}], "energy_above_that_mixture_meV_per_atom": 39}, "structure": {"origin_choice": 2, "cell": {"a": 5.748}, "sites": [["V", "4b", 0, 0, 0], ["Mn", "2a", 0.25, 0.25, 0.25], ["Co", "6d", 0.25, 0.75, 0.75], ["Ga", "4c", 0.5, 0.5, 0.5]], "relaxed_in": "r²SCAN", "before_relaxation": {"source": "a calculated one from the Materials Project", "space_group": "Pn-3m", "origin_choice": 2, "cell": {"a": 5.746}, "sites": [["V", "4b", 0, 0, 0], ["Mn", "2a", 0.25, 0.25, 0.25], ["Co", "6d", 0.25, 0.75, 0.75], ["Ga", "4c", 0.5, 0.5, 0.5]]}}, "notes_on_the_results": {"notes": ["The formation energy is relative to bcc V, antiferromagnetic δ-Mn (lower in r²SCAN than its usual form), ferromagnetic fcc Co (lower in r²SCAN than its usual form) and α-Ga.", "It has no gap, as the valence and conduction bands overlap, by at least 0.50 eV."]}, "run_times": {"relaxation_and_ground_state": ["The learned potential PET-OMat, first guess at the structure, which DFT may not use (16 atoms): 6 s on 4 vCPUs (AMD EPYC).", "r²SCAN single point, 2 runs (16 atoms, spin-polarised): 31 s (256 k-points, light settings) and 46 s (54 k-points) on 4 vCPUs.", "r²SCAN relaxation, 3 runs (16 atoms, 256 k-points, spin-polarised): from 40 s (6 steps) to 79 s (5 steps) on 4 vCPUs, summing to 3.1 min.", "r²SCAN single point, 33 runs: from 7 s (16 atoms, 256 k-points, light settings) to 8.9 min (32 atoms, 128 k-points, spin-polarised, light settings) on 4 vCPUs, summing to 48 min.", "r²SCAN single point with band energies, 4 runs (16 atoms, 500 k-points, spin-polarised): from 17 s (bands at 2 k-points) to 63 s (bands at 20 k-points) on 4 vCPUs, summing to 2.5 min.", "r²SCAN single point with band energies (16 atoms, 500 k-points, bands at 178 k-points, spin-polarised): 4 s on one H100 GPU.", "Together these used 3.6 vCPU-hours and 4 s of an H100."]}}